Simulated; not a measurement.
{"formula": "DyCo6Ge6", "space_group": "P6/mmm", "property": "optical response and colour of a metal", "method": {"name": "r²SCAN", "program": "our DFT code", "known_error": "In our tests on 21 metals, its reflectance near 633 nm missed the measured one by 4 percentage points in the median, but by 19 to 28 in copper, TiN and AuAl₂, and in an earlier test by 38 in VN."}, "notes": ["The spectrum is that of independent particles, without local fields or spin–orbit coupling. The free electrons' damping isn't calculated, but taken as 0.1 eV. The transitions between bands are smeared by 0.1 eV, and their lifetimes, which would smooth peaks and dips, are left out.", "A reflectance is a flat surface's at normal incidence, and the colour is that of its mirror reflection in daylight. They and ε are means over polarisations. The film is free-standing and has that mean ε, and the sunlight is AM1.5G. The sphere is far smaller than the wavelength, and a value for a range is a mean over photon energy.", "These are the figures of the magnetic order that is given, and can change much with that order. The plasma energy and colour can be far off if the moments are false. Its magnetic order, with its orbitals, has less symmetry than the structure, and so adds to any difference between polarisations. Domains, or warmth, would average that part out. The 4f electrons of Dy are held in the core, so every transition from or to them is missing.", "The lowest plasmon is taken as the first energy at which ε₁ rises through zero with an ε₂ under 2, or under 5 if that zero is sharp. The strongest peak of energy loss can lie far higher. Over 8 eV ε₁ often grazes zero, so the plasmon can be many eV wide, and another zero could have counted. Its energy hasn't been tested against measurement.", "The remaining notes are on the crystal's structure and ground state.", "Dy is calculated as trivalent, with its 4f electrons held in the core, so their moment and levels are left out. Its PAW file is pslibrary's, regenerated with an added f projector that was set by agreement with VASP.", "r²SCAN puts the magnetic metals Cr, Fe and Co too low in energy beside many of their compounds, so one that has been made can seem unstable, most of all where that element is among its competing phases.", "r²SCAN can give a metal moments that are too large, or that the real one lacks, and can choose the wrong order."], "caution": "The crystal's structure or ground state is in some doubt; see the notes after the results.", "values": {"unscreened_plasma_energy_of_free_electrons_eV": 2.16, "polarisation_of_plasmon_and_onset": "along c", "lowest_plasmon_eV": 19.13, "interband_onset_eV": null, "reflectance_percent": {"450 nm": 47, "550 nm": 47, "633 nm": 46, "650 nm": 46}, "permittivity_at_633_nm": {"ε1": 6.8, "ε2": 16}, "interband_ε2": {"0.5 eV": 65, "0.75 eV": 56, "1 eV": 39, "1.25 eV": 30, "1.5 eV": 24, "2 eV": 16, "3 eV": 14, "5 eV": 14}, "colour_CIELAB": {"L*": 74, "a*": -1, "b*": 0, "C*": 1}, "sunlight_absorbed_by_an_opaque_piece_percent": 47, "daylight_through_a_10_nm_film_percent": 26, "width_of_hyperbolic_range_eV": null, "absorption_of_a_small_sphere_in_water_um2_per_um3": {"400 to 700 nm": 12, "700 to 1350 nm": 4.7}, "mean_interband_ε2_from_800_to_2500_nm": 43}, "structure": {"cell": {"a": 5.067, "c": 7.781}, "sites": [["Dy", "1a", 0, 0, 0], ["Co", "6i", 0.5, 0, 0.2511], ["Ge", "2c", "1/3", "2/3", 0], ["Ge", "2d", "1/3", "2/3", 0.5], ["Ge", "2e", 0, 0, 0.3454]], "relaxed_in": "r²SCAN", "starting_structure": "a calculated one from the Materials Project"}, "ground_state": {"method": "r²SCAN", "program": "our DFT code", "energy_above_hull_meV_per_atom": 78, "magnetic_order_without_4f_moments": "antiferromagnetic"}, "notes_on_the_results": {"notes": ["The free electrons' plasma energy is 2.16 eV (1.7 across c and 2.9 along c). The plasmon is given for light polarised along c, where the crystal conducts best. That polarisation's ε₁ first rises through zero at 0.22 eV, but with an ε₂ of 100 that is too damped to count as a plasmon. The lowest zero that is sharp, or has little loss, is the plasmon at 19.13 eV.", "Up to 8 eV, the mean ε₂ of the transitions between bands has a local peak of 74 at 0.6 eV. For light polarised along c, the ε₂ of the transitions between bands is already over 1 at 0.3 eV, the lowest energy that is looked at, so no onset is given. A clear window, in which it stays under 1 just above the plasmon, is looked for only where the plasmon lies under 5 eV.", "At 633 nm, depending on the polarisation, it reflects 44% across c and 51% along c, a contrast of 7 points.", "The absorption of a small sphere of it in water has no strong, clear peak between 0.5 and 5 eV, but rises to 36 μm² per μm³ by 5 eV. The sphere's plasmon needs ε₁ near −3.5 and a small ε₂.", "From 0.64 eV to 1.85 eV, ε₁ is negative for one polarisation and positive for another, and that is the widest of several such stretches. But to count as hyperbolic it has to be larger in size than ε₂ in both, and no such range is 0.05 eV wide. Within that stretch it comes nearest at 0.96 eV, where ε is 23 + 35i across c and −33 + 55i along c.", "The order of its spins splits polarisations that the structure makes alike, so its contrast between polarisations and any hyperbolic range may owe something to that order, and aren't given as values.", "The remaining notes are on the crystal's structure and ground state.", "Another structure of this formula, one built by analogy with a form of DyFe₆Ge₆, in space group Cmc2_1, lies 5 meV per atom below the crystal."]}, "run_times": {"this_property": ["Our DFT code, r²SCAN single point with independent-particle optics (13 atoms, 600 k-points, 90 empty bands, k·p interpolation between the k-points, spin-polarised): 1.9 h on 16 vCPUs (AMD EPYC)."]}}